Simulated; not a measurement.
{"material": "amorphous W₆₈Ti₁₇Al₁₅", "family": "amorphous metals", "design": {"base": "W", "second": "Al", "second_percent": 15, "third": "Ti", "third_percent": 17, "fourth": null, "fourth_percent": 0}, "nominal_atomic_percent": {"Al": 15.0, "Ti": 17.0, "W": 68.0}, "method": "One cell of this glass, which learned potentials quenched from the melt and DFT then relaxed. One cell's values scatter about the glass's. So fast a quench leaves more disorder than a real glass has, and the composition may really crystallise or unmix. VASP then calculated the cells in r²SCAN at one k-point, without spin. A cell counts as relaxed if no force is over 0.15 eV/Å. For the moduli, our DFT code relaxed the atoms of this cell further, to a tolerance of 0.01 eV/Å, in r²SCAN at one k-point, at VASP's volume and with spin treated as in VASP. No atom moved by more than 0.09 Å. Our DFT code then relaxed the atoms again under each of six strains, at ±1%. A cell gives no moduli if an atom then moves by over 0.15 Å. One k-point is coarse for a metal, so a finer mesh could move the moduli either way. The moduli are Voigt's averages, an upper bound. Neighbours are counted within the mean of their solid-angle shells, and their means are over the atoms. The mean bond length averages each kind of bond's median. The formation energy is from the elements' crystals and molecules, whose runs had their own cutoff and k-meshes, with no correction.", "check_against_measurements": {"summary": "Against measurements on amorphous metals, this method's mean error, and its root-mean-square error in a change, were: density 3% high and 9% (31 cases); Young's modulus 9% low and 17% (58 cases, and 2 with no value). Over amorphous materials of all sorts, they were 1% high and 2% for 50 bond lengths, and 1% high and 13% for 53 coordination numbers. No formation energy or thermal conductivity was compared. Magnetisations were compared almost only for alloys rich in Fe, Co and Ni. The spins start parallel, so a dilute alloy can keep a moment here and really be no ferromagnet, as Co₄₅Y₅₅ did, with 0.12 T. Moduli for which DFT relaxed the atoms under strain, as here, weren't compared with measurements. In those that were, a learned potential proposed how the atoms shift, which relaxes them less fully, and so gives stiffer values. So this record's method is probably further below measured moduli, on average, than that comparison shows.", "properties": {"density": {"bar": "missed, with an error in a change of 9%, against a bar of 5.5% and 80% for predicting no change", "least_change_taken_as_resolved": "10%"}, "Young's modulus": {"bar": "unchecked", "least_change_taken_as_resolved": "22%"}}}, "atoms_in_the_cell": {"Al": 16, "Ti": 17, "W": 70}, "density_g_per_cm3": 13.981, "youngs_modulus_gpa": 180.103, "mean_coordination": 12.66, "mean_bond_length_angstrom": 2.861, "formation_energy_ev_per_atom": 0.171, "bulk_modulus_gpa": 214.29, "shear_modulus_gpa": 66.218, "failures": [], "structure_from_the_learned_potential": {"cubic_cell_side_angstrom": 11.89, "positions_angstrom": {"Al": [[6.437, 10.94, 6.675], [2.558, 2.416, 2.857], [1.49, 0.07, 1.943], [1.81, 7.514, 2.038], [10.518, 5.955, 11.631], [9.12, 1.516, 3.329], [7.751, 6.121, 9.191], [7.944, 9.835, 11.008], [5.175, 10.653, 1.488], [4.114, 11.381, 10.519], [8.55, 2.01, 0.785], [5.38, 8.164, 6.112], [1.468, 4.859, 7.298], [0.364, 7.323, 6.763], [7.538, 2.473, 10.092], [8.966, 4.038, 8.32]], "Ti": [[3.774, 10.632, 5.736], [7.108, 7.247, 11.436], [4.786, 9.779, 8.433], [4.953, 2.139, 10.029], [8.195, 4.653, 11.743], [7.5, 3.995, 3.229], [3.723, 1.775, 5.321], [6.75, 11.599, 9.287], [8.438, 3.022, 5.842], [7.276, 6.033, 6.363], [6.699, 10.411, 3.892], [10.377, 2.936, 10.67], [11.223, 5.729, 9.043], [6.492, 1.779, 7.424], [8.815, 11.709, 5.618], [11.175, 11.198, 3.805], [4.528, 8.248, 2.696]], "W": [[5.071, 7.079, 9.186], [11.311, 2.848, 7.86], [6.581, 0.873, 2.357], [2.144, 10.93, 8.489], [1.205, 9.95, 6.048], [2.754, 7.535, 4.935], [3.605, 3.054, 7.525], [1.473, 0.503, 4.648], [2.206, 9.919, 3.49], [2.806, 9.764, 0.874], [9.588, 8.316, 0.7], [11.702, 0.676, 9.678], [11.176, 6.668, 2.203], [3.371, 5.429, 2.387], [3.831, 1.086, 0.743], [1.313, 5.488, 11.799], [0.736, 5.823, 4.513], [2.803, 8.978, 10.162], [7.151, 7.459, 3.879], [10.259, 4.21, 3.889], [10.668, 10.241, 11.088], [9.193, 1.222, 8.171], [5.779, 4.894, 10.804], [0.502, 8.044, 11.468], [0.963, 4.446, 2.308], [2.459, 1.54, 9.948], [5.735, 3.72, 5.649], [3.465, 3.699, 0.342], [1.571, 1.358, 7.252], [6.583, 0.251, 11.743], [5.332, 9.117, 11.257], [10.938, 0.655, 0.845], [8.02, 8.912, 6.029], [5.905, 5.713, 1.618], [8.886, 11.015, 1.552], [9.338, 10.358, 8.464], [5.191, 5.969, 4.372], [10.531, 9.369, 6.079], [9.359, 9.045, 3.406], [9.069, 0.331, 10.693], [3.696, 6.907, 11.847], [9.61, 7.34, 7.533], [1.006, 3.192, 5.202], [6.074, 2.914, 0.633], [3.963, 0.093, 3.282], [6.33, 1.17, 4.855], [8.619, 6.232, 2.066], [4.125, 5.848, 7.045], [0.142, 8.377, 4.098], [3.137, 4.51, 4.912], [10.703, 4.921, 6.372], [1.908, 6.653, 9.36], [11.368, 11.684, 7.085], [0.064, 9.174, 8.837], [4.318, 0.444, 7.886], [7.078, 8.88, 1.6], [1.06, 2.287, 0.364], [7.214, 8.654, 8.66], [3.479, 4.594, 9.668], [2.865, 8.283, 7.475], [1.015, 3.676, 9.825], [9.625, 7.917, 10.03], [9.827, 6.838, 4.846], [6.082, 4.278, 8.226], [10.431, 3.812, 1.389], [5.011, 3.187, 3.031], [10.759, 1.775, 5.475], [11.848, 9.646, 1.649], [1.329, 11.2, 11.25], [11.816, 2.006, 2.947]]}}, "structure_relaxed_by_dft": {"cubic_cell_side_angstrom": 11.879, "positions_angstrom": {"Al": [[6.483, 10.986, 6.739], [2.541, 2.454, 2.877], [1.55, 0.056, 1.923], [1.799, 7.472, 2.045], [10.474, 5.939, 11.579], [9.102, 1.435, 3.376], [7.727, 6.113, 9.218], [7.963, 9.823, 11.0], [5.032, 10.617, 1.53], [4.059, 11.386, 10.531], [8.585, 1.988, 0.839], [5.352, 8.174, 6.089], [1.466, 4.898, 7.266], [0.369, 7.316, 6.761], [7.519, 2.476, 10.077], [8.886, 4.002, 8.272]], "Ti": [[3.782, 10.676, 5.812], [7.072, 7.255, 11.485], [4.772, 9.774, 8.424], [4.943, 2.147, 10.04], [8.15, 4.618, 11.774], [7.548, 3.811, 3.13], [3.762, 1.834, 5.346], [6.697, 11.546, 9.342], [8.41, 2.967, 5.793], [7.358, 6.052, 6.361], [6.563, 10.313, 3.988], [10.377, 2.979, 10.653], [11.183, 5.697, 9.006], [6.531, 1.788, 7.457], [8.816, 11.584, 5.535], [11.212, 11.207, 3.828], [4.516, 8.123, 2.582]], "W": [[5.034, 7.054, 9.218], [11.28, 2.884, 7.825], [6.589, 0.752, 2.378], [2.135, 10.955, 8.477], [1.215, 9.949, 6.026], [2.786, 7.497, 4.912], [3.614, 3.109, 7.574], [1.521, 0.53, 4.65], [2.317, 9.895, 3.482], [2.749, 9.642, 0.799], [9.562, 8.313, 0.705], [11.697, 0.755, 9.636], [11.153, 6.68, 2.159], [3.344, 5.415, 2.431], [3.876, 1.124, 0.783], [1.286, 5.467, 11.809], [0.702, 5.849, 4.509], [2.793, 8.956, 10.131], [7.204, 7.521, 3.837], [10.254, 4.232, 3.874], [10.663, 10.231, 11.032], [9.219, 1.189, 8.136], [5.745, 4.858, 10.849], [0.497, 8.026, 11.468], [0.939, 4.446, 2.365], [2.438, 1.55, 9.931], [5.773, 3.776, 5.661], [3.444, 3.701, 0.373], [1.59, 1.338, 7.209], [6.577, 0.178, 11.777], [5.35, 9.204, 11.205], [10.982, 0.666, 0.797], [7.977, 8.88, 6.052], [5.895, 5.563, 1.622], [8.949, 11.012, 1.476], [9.3, 10.322, 8.465], [5.253, 5.965, 4.338], [10.552, 9.366, 6.047], [9.365, 9.108, 3.408], [9.072, 0.348, 10.659], [3.622, 6.874, 11.816], [9.58, 7.344, 7.498], [0.979, 3.22, 5.183], [6.113, 2.816, 0.647], [3.978, 0.196, 3.335], [6.369, 1.191, 4.851], [8.57, 6.207, 2.085], [4.155, 5.87, 7.027], [0.182, 8.416, 4.043], [3.168, 4.522, 4.916], [10.645, 4.933, 6.342], [1.846, 6.638, 9.361], [11.357, 11.667, 7.072], [0.081, 9.15, 8.813], [4.315, 0.484, 7.927], [7.096, 9.049, 1.634], [1.08, 2.302, 0.342], [7.152, 8.648, 8.704], [3.456, 4.624, 9.666], [2.836, 8.273, 7.479], [0.988, 3.659, 9.79], [9.602, 7.914, 9.988], [9.883, 6.901, 4.803], [6.021, 4.297, 8.235], [10.449, 3.836, 1.372], [4.999, 3.15, 3.023], [10.766, 1.764, 5.458], [11.811, 9.646, 1.626], [1.301, 11.194, 11.194], [11.801, 1.982, 2.924]]}}, "run_times": ["tight r²SCAN relaxation in our DFT code, 6 runs (97 to 103 atoms): 26 to 238 s each on 16 vCPUs (AMD EPYC).", "r²SCAN relaxations in our DFT code at a strain of each sign, 22 runs (97 to 103 atoms): 44 to 155 s each on 16 vCPUs (AMD EPYC, Intel Xeon)."]}